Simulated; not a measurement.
{"formula": "BaSrZnF6", "space_group": "P-31c", "property": "orbital make-up of the electronic states", "method": {"name": "r²SCAN, with Löwdin's projections of the states", "program": "our DFT code", "known_error": "In our tests on 61 crystals, our DFT code and VASP agreed within 0.05 eV on a centre and 1 point on a share nine times in ten, but another choice of orbitals often changes a share by 10 to 60% of itself, and typically moves a centre by 0.1 eV, or by 0.3 for an early metal's d and 0.7 for a metal's p."}, "notes": ["Our DFT code projects the states on free atoms' orbitals, made orthogonal by Löwdin's method, and our own script averages over energy, so counts and shares are approximate.", "A shell's centre is the mean energy of the middle 80% of its filled states, over all its element's atoms, and its marks are the means around their 10% and 90% points. Its count includes its share of the bonds, so a formally empty shell has one too.", "What a shell has below the lowest energy that is counted, as in the 2s bands of N, O and F, is left out, so its count can be short.", "In our tests against measurement (in arXiv:1505.05245 and arXiv:2007.11150), r²SCAN put the d states of Zn and Cd 1.6 to 3.2 eV too high.", "Energies are from the valence-band top, and states are counted down to −12 eV, or −17 for Ba 5p and Zn 3d. A shell may have gaps between its marks, so its centre is a mean and needn't be a level. Weight in a distant band can pull a mark far out, and the centre too.", "The shares of the highest filled and the lowest empty state are means over any states that are degenerate with them. Those within 0.3 eV can differ, since a flatter band nearby can outweigh that state.", "The empty d shells of Ba and Sr are projected on for the shares, and not for the counts.", "The d shells of Ba and Sr are wide enough to take in part of the neighbours' states, so their weight in the filled states can be too high.", "These states are calculated without spin–orbit coupling, which would split Ba 5p.", "The remaining notes are on the crystal's structure and ground state.", "The gap of a halide in r²SCAN is typically 25 to 35% too narrow, by our tests."], "caution": "Some of these results are doubtful; see the notes after them.", "values": {"filled_shells": {"Ba 5p": {"electrons_per_atom": 5.9, "centre_eV": -9.25, "lower_mark_eV": -9.3, "upper_mark_eV": -8.2}, "Zn 3d": {"electrons_per_atom": 10.0, "centre_eV": -2.5, "lower_mark_eV": -3.7, "upper_mark_eV": -0.3}, "F 2p": {"electrons_per_atom": 5.8, "centre_eV": -1.81, "lower_mark_eV": -3.4, "upper_mark_eV": -0.8}}, "shares_within_0.3_eV_of_the_valence_band_top_percent": {"F 2p": 58, "Zn 3d": 39, "Ba 5d": 1, "the rest": 2}, "shares_within_0.3_eV_of_the_conduction_band_bottom_percent": {"F 2p": 3, "Sr 4d": 2, "the rest": 95}, "shares_of_the_highest_filled_state_percent": {"F 2p": 61, "Zn 3d": 37, "the rest": 2}, "shares_of_the_lowest_empty_state_percent": {"Sr 4d": 2, "F 2p": 1, "the rest": 97}}, "structure": {"cell": {"a": 5.899, "c": 10.711}, "sites": [["Ba", "2b", 0, 0, 0], ["Sr", "2c", "1/3", "2/3", 0.25], ["Zn", "2d", "2/3", "1/3", 0.25], ["F", "12i", 0.0457, 0.3807, 0.6427]], "relaxed_in": "r²SCAN", "starting_structure": "a calculated one from the Alexandria database"}, "ground_state": {"method": "r²SCAN", "program": "our DFT code", "energy_above_hull_meV_per_atom": 111, "magnetic_order": "none"}, "notes_on_the_results": {"notes": ["The highest energy at which Ba 5p holds most of the states is −9.22 eV, and the next band begins 5.30 eV above that.", "The rest of the states lies in shells that aren't named, such as most elements' outer s, or in no orbital, as between the atoms. At the conduction-band bottom it is so large that the named shells are a poor description. Most metals' empty p shells aren't projected on, so their neighbours' counts and shares take in part of that weight."]}, "run_times": {"this_property": ["Our DFT code, r²SCAN single point with density of states, 2 runs (18 atoms, 75 k-points, 726-point k-mesh for the density of states): 12 to 18 s each on 16 vCPUs (AMD EPYC).", "Of these, the runs added for the analysis of the shells (methods run: r²SCAN) used 4.8 vCPU-minutes.", "Of these, the runs added for the analysis of the band edges (methods run: r²SCAN) used 3.2 vCPU-minutes.", "A calculation may also rest on runs that weren't added for it."]}}